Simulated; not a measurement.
{"formula": "Sb2Te2O7", "space_group": "C2/m", "property": "relaxed structure and formation energy", "method": {"name": "r²SCAN+rVV10", "program": "our DFT code", "known_error": "On crystals of molecules or chains in our tests, it missed measured formation enthalpies by 0.07 eV per atom and volumes by 3% on average. Its competing phases and elements may have used any of our builds. Put on one zero, their energies agreed within 0.13 meV per atom in nine of ten, but about one magnetic run in fifty ended in another state."}, "notes": ["A learned potential took the relaxation's first steps, and DFT finished it. No distortion of lower symmetry was looked for, except any that an order of spins or orbitals brings, so the crystal may be unstable against one.", "The values with spin–orbit coupling rest on a further run, with no atom moved. All the others leave it out. In our tests on six compounds, our DFT code and VASP differed by 0.01 eV per atom on average in the coupling's effect on the formation energy.", "The hull is built from a list of measured and predicted phases of these elements, in the same method. Most of those were relaxed by a learned potential and then loosely by DFT, which in a few left the potential's cell as it was.", "A label such as O1 counts that element's sites, in the structure's order.", "The formation energy is relative to rhombohedral Sb, trigonal Te and O₂ molecules.", "Our list of phases has no other structure of this formula, so none was compared.", "The gap in r²SCAN+rVV10 is typically 20 to 30% too narrow, by our tests."], "structure": {"cell": {"a": 8.134, "b": 7.549, "c": 5.798, "beta": 100.29}, "sites": [["Sb", "4g", 0, 0.2847, 0], ["Te", "4i", 0.2443, 0, 0.5604], ["O", "2c", 0, 0, 0.5], ["O", "4i", 0.4768, 0, 0.2106], ["O", "8j", 0.2476, 0.1914, 0.7713]], "relaxed_in": "r²SCAN+rVV10", "before_relaxation": {"source": "a calculated one from the Alexandria database", "space_group": "C2/m", "cell": {"a": 8.135, "b": 7.894, "c": 6.038, "beta": 99.97}, "sites": [["Sb", "4g", 0, 0.292, 0], ["Te", "4i", 0.2463, 0, 0.5753], ["O", "2c", 0, 0, 0.5], ["O", "4i", 0.4753, 0, 0.2063], ["O", "8j", 0.2454, 0.1872, 0.7764]]}}, "values": {"formation_energy_eV_per_atom": -1.192, "energy_above_hull_meV_per_atom": 124, "cohesive_energy_eV_per_atom": 3.97, "band_gap_eV": 2.77, "gap_is_direct": true, "least_direct_gap_eV": 2.77, "density_g_per_cm3": 5.79, "volume_Å3_per_atom": 15.92, "magnetic_order": "none", "formation_energy_with_spin_orbit_eV_per_atom": -1.175, "band_gap_with_spin_orbit_eV": 2.71, "least_direct_gap_with_spin_orbit_eV": 2.72, "dimensions_of_bonding": 1, "is_polar": false, "nearest_neighbours_Å": {"Te–O": 1.89, "Sb–O": 2.06}, "neighbours": {"Sb": "6 O (2 at 2.06, 2 at 2.24 and 2 at 2.70 Å)", "Te": "4 O (2 at 1.89, 1 at 1.96 and 1 at 2.42 Å) [TeO₃ trigonal pyramid]", "O1": "2 Te at 1.96 Å (180° apart)", "O2": "2 Sb at 2.06 Å (104° apart) and 1 Te at 2.42 Å", "O3": "1 Te at 1.89 Å and 2 Sb at 2.24 and 2.70 Å"}, "shortest_distances_of_other_pairs_Å": {"Sb–Sb": 3.25}, "lowest_mixture_of_other_formulas": [{"formula": "SbO2", "space_group": "C2/c", "share_of_atoms": 0.545, "formation_energy_eV_per_atom": -1.571, "structure_is_from": "the Materials Project"}, {"formula": "TeO2", "space_group": "P4_32_12", "share_of_atoms": 0.409, "formation_energy_eV_per_atom": -1.121, "structure_is_from": "the Materials Project"}, {"formula": "Te", "share_of_atoms": 0.045}], "energy_above_that_mixture_meV_per_atom": 124}, "notes_on_the_results": {"notes": ["Through its 6 O, Sb shares edges with 3 Sb and 2 Te, and corners with 2 Te. Through its 4 O, Te shares edges with 2 Sb, and corners with 2 Sb and 1 Te (Te–O–Te 180°).", "The strongest bonds, judged by their lengths, form chains, and the shortest contact between those is Sb–O at 2.70 Å.", "No moments survive from a start with parallel spins.", "The band gap is direct, at the zone-boundary point k = (0, 0, 0.5). The valence bands are as high at a point near k = (0.06, 0, −0.36), to within 0.01 eV. Here k is in the reciprocal axes of the conventional cell."]}, "run_times": {"relaxation_and_ground_state": ["The learned potential PET-MAD, first guess at the structure, which DFT may not use (11 atoms): 17 s on 4 vCPUs (AMD EPYC).", "Our DFT code, r²SCAN+rVV10 single point (11 atoms, 54 k-points, spin-polarised): 13 s on 4 vCPUs (AMD EPYC).", "Our DFT code, r²SCAN+rVV10 relaxation, 2 runs (11 atoms): 11 s (54 k-points, 11 steps) and 11 s (240 k-points, 2 steps) on 16 vCPUs (AMD EPYC).", "Our DFT code, r²SCAN+rVV10 single point with band energies (11 atoms, 54 k-points, bands at 113 k-points): 8 s on 16 vCPUs (AMD EPYC).", "Our DFT code, r²SCAN+rVV10 single point with band energies (11 atoms, 54 k-points, bands at 23 k-points): 9 s on 4 vCPUs (AMD EPYC).", "Our DFT code, r²SCAN+rVV10 single point with band energies (11 atoms, 54 k-points, bands at 15 k-points): 9 s on 4 vCPUs (AMD EPYC).", "Our DFT code, r²SCAN+rVV10 single point (11 atoms, 45 k-points): 6 s on 4 vCPUs (AMD EPYC).", "Our DFT code, r²SCAN+rVV10+SOC single point with band energies (11 atoms, 45 k-points, bands at 12 k-points): 8 s on 16 vCPUs (AMD EPYC).", "Together these used 14 vCPU-minutes."]}}